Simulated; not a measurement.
{"formula": "Bi4CdS7", "space_group": "Cm", "property": "Bader charges", "method": {"name": "r²SCAN+rVV10, with Bader's analysis of the density", "program": "our DFT code", "known_error": "In our tests on over 100 crystals, our DFT code's and VASP's mean charges of an element differed by 0.01 e in the median, and by about 0.3 e at most, in perchlorates, where our DFT code's match a calculation with all the electrons."}, "notes": ["Sites are numbered by element in the order of the structure's list, and are given only where an element's atoms differ by 0.05 e or more.", "A Bader charge is not an oxidation state: in a salt it's usually smaller, and in an alloy it also counts how the atoms share the space.", "Our own script averages the atoms' charges, and gives any maximum of the density on a bond between two like atoms of a non-metal or metalloid to those atoms.", "The values leave out spin–orbit coupling.", "The remaining notes are on the crystal's structure and ground state.", "Without spin–orbit coupling, the gap in r²SCAN+rVV10 of a compound of Pb, Bi or Po can be far wider than the real one, as it is in PbTe and Bi₂Te₃.", "With spin–orbit coupling a gap in r²SCAN+rVV10 is usually too narrow, so it needn't be nearer the real one than the gap without."], "structure": {"cell": {"a": 13.098, "b": 3.982, "c": 11.919, "beta": 105.36}, "sites": [["Bi", "2a", 0, 0, 0], ["Bi", "2a", 0.1424, 0, 0.4301], ["Bi", "2a", 0.3084, 0, 0.1533], ["Bi", "2a", 0.6599, 0, 0.7474], ["Cd", "2a", 0.894, 0, 0.5678], ["S", "2a", 0.0261, 0, 0.7715], ["S", "2a", 0.2746, 0, 0.6399], ["S", "2a", 0.3455, 0, 0.9448], ["S", "2a", 0.531, 0, 0.5316], ["S", "2a", 0.6598, 0, 0.0376], ["S", "2a", 0.7612, 0, 0.3671], ["S", "2a", 0.9605, 0, 0.2133]], "relaxed_in": "r²SCAN+rVV10", "starting_structure": "a calculated one from the Alexandria database"}, "values": {"mean_charges_e": {"Bi": 1.37, "Cd": 1.0, "S": -0.93}, "charges_of_unlike_sites_e": {"S1": -0.88, "S2": -0.96, "S3": -0.88, "S4": -0.94, "S5": -0.98, "S6": -0.92, "S7": -0.93}, "mean_basin_volumes_Å3": {"Bi": 22.5, "Cd": 16.9, "S": 27.6}}, "ground_state": {"method": "r²SCAN+rVV10", "program": "our DFT code", "energy_above_hull_meV_per_atom": 15, "magnetic_order": "none"}, "run_times": {"this_property": ["Our DFT code, r²SCAN+rVV10 single point with Bader charges (12 atoms, 120 k-points): 9 s on 16 vCPUs (AMD EPYC)."]}}